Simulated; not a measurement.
{"formula": "ZnS", "space_group": "R3m", "property": "Bader charges", "method": {"name": "r²SCAN, with Bader's analysis of the density", "program": "our DFT code", "known_error": "In our tests on over 100 crystals, our DFT code's and VASP's mean charges of an element differed by 0.01 e in the median, and by about 0.3 e at most, in perchlorates, where our DFT code's match a calculation with all the electrons."}, "notes": ["A Bader charge is not an oxidation state: in a salt it's usually smaller, and in an alloy it also counts how the atoms share the space.", "Our own script averages the atoms' charges, and gives any maximum of the density on a bond between two like atoms of a non-metal or metalloid to those atoms.", "The remaining notes are on the crystal's structure and ground state.", "The gap in r²SCAN is typically 20 to 30% too narrow, by our tests."], "values": {"mean_charges_e": {"Zn": 0.97, "S": -0.97}, "mean_basin_volumes_Å3": {"Zn": 13.1, "S": 26.0}}, "structure": {"cell": {"a": 3.81, "c": 168.143}, "sites": [["Zn", "3a", 0, 0, 0], ["Zn", "3a", 0, 0, 0.0371], ["Zn", "3a", 0, 0, 0.0741], ["Zn", "3a", 0, 0, 0.1297], ["Zn", "3a", 0, 0, 0.1852], ["Zn", "3a", 0, 0, 0.2407], ["Zn", "3a", 0, 0, 0.2963], ["Zn", "3a", 0, 0, 0.3519], ["Zn", "3a", 0, 0, 0.426], ["Zn", "3a", 0, 0, 0.5], ["Zn", "3a", 0, 0, 0.5556], ["Zn", "3a", 0, 0, 0.6111], ["Zn", "3a", 0, 0, 0.6482], ["Zn", "3a", 0, 0, 0.7223], ["Zn", "3a", 0, 0, 0.7778], ["Zn", "3a", 0, 0, 0.8149], ["Zn", "3a", 0, 0, 0.8704], ["Zn", "3a", 0, 0, 0.9259], ["S", "3a", 0, 0, 0.0232], ["S", "3a", 0, 0, 0.0603], ["S", "3a", 0, 0, 0.1158], ["S", "3a", 0, 0, 0.1713], ["S", "3a", 0, 0, 0.2269], ["S", "3a", 0, 0, 0.2824], ["S", "3a", 0, 0, 0.338], ["S", "3a", 0, 0, 0.4121], ["S", "3a", 0, 0, 0.4862], ["S", "3a", 0, 0, 0.5417], ["S", "3a", 0, 0, 0.5972], ["S", "3a", 0, 0, 0.6343], ["S", "3a", 0, 0, 0.7084], ["S", "3a", 0, 0, 0.7639], ["S", "3a", 0, 0, 0.801], ["S", "3a", 0, 0, 0.8565], ["S", "3a", 0, 0, 0.912], ["S", "3a", 0, 0, 0.9861]], "relaxed_in": "r²SCAN", "starting_structure": "a calculated one from the Materials Project"}, "ground_state": {"method": "r²SCAN", "program": "our DFT code", "energy_above_hull_meV_per_atom": 0, "magnetic_order": "none"}, "run_times": {"this_property": ["Our DFT code, r²SCAN single point with Bader charges (36 atoms, 100 k-points): 57 s on 16 vCPUs (Intel Xeon)."]}}